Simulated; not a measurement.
{"formula": "CuMnInSe3", "space_group": "Cm", "property": "magnetocrystalline anisotropy and orbital moments", "method": {"name": "r²SCAN with spin–orbit coupling, in the projected form, by second variation", "program": "dft", "known_error": "On insulators with first-row d³ or high-spin d⁵ ions in our tests, it missed the measured anisotropy by up to 0.35 meV per magnetic atom. On eight of those in the DFT code, second variation missed by up to 0.13 meV, which was half of that crystal's measured value, and gave the wrong sign for one with a tiny anisotropy. r²SCAN has no unique form for spins that can tilt. On 60 random magnets with small cells, in the DFT code but with older PAW data and coarser k-meshes, the spin–orbit part in its multicollinear form, which we trust less, differed from the projected form's by a median of 21%, and had the other sign for 6. In the projected form, second variation came within 10% of self-consistent runs for 56 of the 58 of those that had both."}, "notes": ["In the calculated order, spins are opposed in all of the Mn–Mn pairs at 4.10 Å and in none at 5.77 Å. The real crystal's pattern can be another.", "The anisotropy is for 0 K, and includes the dipolar energy. We haven't tested the orbital moments against measurements.", "The remaining notes are on the crystal's structure and ground state.", "Without a U, the gap in r²SCAN+rVV10 of a compound with moments on an open d shell can be several times too narrow.", "r²SCAN+rVV10 can choose the wrong magnetic order, or give one to a crystal that really has none."], "structure": {"cell": {"a": 13.602, "b": 4.104, "c": 5.775, "beta": 115.13}, "sites": [["Cu", "2a", 0, 0, 0], ["Mn", "2a", 0.3407, 0, 0.3521], ["In", "2a", 0.6657, 0, 0.6893], ["Se", "2a", 0.1631, 0, 0.402], ["Se", "2a", 0.4975, 0, 0.7837], ["Se", "2a", 0.8455, 0, 0.1049]], "relaxed_in": "r²SCAN+rVV10", "starting_structure": "a calculated one, made by putting other elements into a structure from the Materials Project or the Crystallography Open Database and relaxing it with the learned potential PET-OMat"}, "values": {"anisotropy_constant_MJ_per_m3": 0.1, "anisotropy_energy_meV_per_magnetic_atom": 0.092, "easy_axis": "[1 −0.03 0.55]", "hard_axis": "[0 1 0]", "direction_is_clear_of_the_known_error": false, "orbital_moments_μB": {"spins along [1 −0.03 0.55]": {"Mn": 0.014}, "spins along [0.09 0 1]": {"Mn": 0.012}}}, "ground_state": {"method": "r²SCAN+rVV10", "program": "dft", "energy_above_hull_meV_per_atom": 24, "magnetic_order": "antiferromagnetic"}, "notes_on_the_results": {"notes": ["Spin–orbit coupling is added to the collinear state by second variation. In r²SCAN the spin moments within atomic spheres are Mn ±4.22 μB. Without spin–orbit coupling, and on a rough k-mesh, the gap is about 0.6 eV.", "The easiest direction comes out as [1 −0.03 0.55]. Spins along [0.09 0 1] cost 0.092 meV per magnetic atom more, and along [0 1 0], the hardest, 0.170. The barrier between the first two is K = 0.101 MJ/m³, to within about 0.002 from the k-points and their smearing. In our tests on insulators semilocal functionals have missed by as much as this K, so which direction is easiest is in some doubt. The order has less symmetry than the crystal, and this is for the domain whose spins are reversed by the shortest step along [112] and kept by that along [1 −1 2].", "In meV per magnetic atom, the energy along [0.09 0 1] less that along [1 −0.03 0.55] is made of +0.097 from spin–orbit coupling in second variation and −0.005 from the dipolar fields between the atoms (without a sample's shape). Half the change in each element's spin–orbit energy is Cu +0.001, Mn +0.053, In +0.014, Se +0.029. That splits what two elements cause together equally between them, and would add up to the first part if second order were exact.", "Orbital moments are means over a site's atoms, projected on orthogonalised (Löwdin) atomic orbitals, in second variation, and positive where parallel to the atom's spin.", "The dipolar part is summed over the spin density of the run without spin–orbit coupling. It leaves out each atom's field on itself, taking an atom to be all the points that lie nearest to it. With touching spheres as the atoms, it would be −0.004 meV per magnetic atom, in place of −0.005.", "In its projected form, r²SCAN sees the spin density only along the direction that is being tested, so a tilt of the spins away from that direction has no exchange field.", "The finest k-mesh has 480 points, with a smearing of 0.05 eV. The directions are compared by their free energies at that smearing. The PAW data and the cutoff, of 528 eV, are the defaults of the DFT code."]}, "run_times": {"this_property": ["r²SCAN single point (12 atoms, 60 k-points, spin-polarised): 31 s on 8 vCPUs (Intel Xeon).", "NumPy and SciPy, dipolar sum over the spin density: 5 s on 8 vCPUs (Intel Xeon).", "r²SCAN single point with force-theorem magnetic anisotropy, continued from the converged state (12 atoms, 60 k-points, 480-point k-mesh for the non-self-consistent bands, spin-polarised): 8.9 min on 8 vCPUs (Intel Xeon).", "Together these used 76 vCPU-minutes."]}}